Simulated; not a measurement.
{"formula": "MgV6O5F19", "space_group": "P1", "property": "refractive index and optical absorption", "method": {"name": "r²SCAN+U+rVV10 by independent particles, moved to HSE06's gap, without excitons, local fields, phonons or spin–orbit coupling", "program": "dft", "known_error": "We have no test on magnets, and in our tests on 54 other crystals with direct gaps over 1.2 eV, it missed the refractive index measured below the gap by 3% on average."}, "notes": ["The onsets share the error of HSE06's gap. In our tests on seven magnetic oxides of Ti or V, HSE06's gap was 0.9 to 2.2 eV wider than the measured one.", "The remaining notes are on the crystal's structure and ground state.", "In our tests on five chlorides and bromides, the gap in r²SCAN with a U was up to 1.5 eV too narrow. We have tested no fluoride, whose gap may be several eV too narrow.", "r²SCAN+U+rVV10 can choose the wrong magnetic order, or give one to a crystal that really has none.", "A U can give moments to a compound with one d electron that really has none, as it does the metal SrVO₃, and VO₂, whose ions really pair."], "caution": "Some of these results are doubtful; see the notes after them.", "values": {"refractive_index_at_long_wavelengths": 1.85, "electronic_permittivity": 3.41, "refractive_index_at_589_nm": 1.91, "refractive_index_at_589_nm_by_polarisation": {"at 32° from c": 1.83, "at 37° from a": 1.86, "at 16° from b": 2.03}, "birefringence_at_long_wavelengths": 0.156, "birefringence_at_589_nm": 0.197, "abbe_number": 18, "onset_of_direct_absorption_at_1_per_μm_eV": 3.12, "onset_above_band_gap_eV": 0.14, "onset_of_direct_absorption_at_10_per_μm_eV": 3.78, "direct_absorption_at_589_nm_per_μm": 0, "efficiency_of_an_ideal_solar_cell_0.5_μm_thick_by_direct_absorption_percent": 1.8}, "structure": {"cell": {"a": 5.367, "b": 5.299, "c": 13.302, "alpha": 78.52, "beta": 89.94, "gamma": 90.36}, "sites": [["Mg", "1a", 0.0075, -0.0055, 0.017], ["V", "1a", 0.2612, 0.3588, 0.8348], ["V", "1a", 0.2894, 0.9233, 0.5144], ["V", "1a", 0.3203, 0.6548, 0.1964], ["V", "1a", 0.6941, 0.8402, 0.8362], ["V", "1a", 0.7533, 0.1741, 0.1983], ["V", "1a", 0.7713, 0.4507, 0.5165], ["O", "1a", 0.4616, 0.6826, 0.508], ["O", "1a", 0.4754, 0.0533, 0.8384], ["O", "1a", 0.477, 0.3792, 0.1999], ["O", "1a", 0.5388, 0.8749, 0.1919], ["O", "1a", 0.5389, 0.5645, 0.8332], ["F", "1a", 0.044, 0.9628, 0.1699], ["F", "1a", 0.0541, 0.264, 0.5224], ["F", "1a", 0.0507, 0.6272, 0.8462], ["F", "1a", 0.2177, 0.3747, 0.7065], ["F", "1a", 0.2755, 0.0845, 0.3874], ["F", "1a", 0.2505, 0.7206, 0.0564], ["F", "1a", 0.265, 0.2596, 0.977], ["F", "1a", 0.2213, 0.6224, 0.3221], ["F", "1a", 0.2696, 0.9065, 0.6458], ["F", "1a", 0.5693, 0.1549, 0.5235], ["F", "1a", 0.7371, 0.4481, 0.6461], ["F", "1a", 0.7935, 0.0581, 0.3267], ["F", "1a", 0.7587, 0.7644, 0.9768], ["F", "1a", 0.7547, 0.2239, 0.0561], ["F", "1a", 0.7447, 0.5292, 0.3843], ["F", "1a", 0.7979, 0.9264, 0.711], ["F", "1a", 0.9694, 0.1163, 0.8635], ["F", "1a", 0.9666, 0.4549, 0.1894], ["F", "1a", 0.9806, 0.7667, 0.5095]], "relaxed_in": "r²SCAN+U+rVV10 (U = 1 eV on V)", "starting_structure": "a calculated one from the Materials Project"}, "ground_state": {"method": "r²SCAN+U+rVV10", "program": "dft", "energy_above_hull_meV_per_atom": 39, "magnetic_order": "antiferromagnetic"}, "notes_on_the_results": {"notes": ["Every transition is moved up by 1.64 eV, which makes the least direct gap 3.01 eV, as in HSE06. The band gap in HSE06 is 2.98 eV, and without phonons nothing is absorbed between the two. The calculated cell, of 62 atoms, is nearly 6 copies of a smaller one, whose bands it folds together, so the least direct gap here may be an indirect gap of that smaller cell.", "The transition across r²SCAN+U+rVV10's least direct gap is forbidden or nearly so: its Kane energy 2|p|²/m is under 0.01 eV. The first transition at that point whose mean Kane energy is 1 eV or more lies 2.82 eV higher.", "Some polarisation reaches 1 per μm at 3.09 eV, but from 3.35 to 3.55 eV none does, and only at 5.10 eV do they all. The first polarisation lies at 36° from a and the last perpendicular to the ab plane, 85° apart. In between, the strongest absorption falls back to 0.08 per μm, at 3.45 eV.", "Up to 10 eV, the mean ε₂, smoothed by 0.1 eV, has 5 peaks, of which the lowest in energy and the most prominent are 2.4 at 4.0 eV, 3.1 at 5.3 eV, 3.2 at 5.9 eV and 4.5 at 6.5 eV.", "Sunlight (AM1.5G) offers 2.0 mA/cm² above the band gap of 2.98 eV, of which a film 500 nm thick on a mirror, with no reflection at its front, absorbs 0.7. With only the radiative loss of a perfect absorber with that gap, a film's efficiency would be 1.8%. That is as uncertain as the absorption near the edge.", "The shift exceeds the gap that it corrects, so the strength of the absorption near the edge is uncertain. Where that absorption is strong, the index is uncertain too, even at long wavelengths. In a magnet one shift for all transitions is crude, and those within an ion's own shell, which colour many such crystals, are missing. Local fields would lower the index and the absorption most for light polarised perpendicular to its layers. In our tests on four layered semiconductors, that index less the one within the layers was 0.2 to 0.6 too high, so a large birefringence may be half the real one, and a small one many times too small or of the wrong sign.", "A weaker band lies below the main absorption, and the onset at 1 per μm may be either's.", "The remaining notes are on the crystal's structure and ground state.", "The crystal's relaxation moved far from the starting structure."]}, "run_times": {"this_property": ["HSE06 single point with band energies (62 atoms, 8 k-points, bands at 5 k-points, spin-polarised): 7.1 min on 32 vCPUs (Intel Xeon).", "r²SCAN+U+rVV10 single point with independent-particle optics (62 atoms, 64 k-points, 478 bands, k·p interpolation between the k-points, spin-polarised): 8.2 min on 16 vCPUs (AMD EPYC).", "r²SCAN+U+rVV10 single point with independent-particle optics (62 atoms, 64 k-points, 1 k-point for the optics, 137 empty bands, spin-polarised): 35 min on 16 vCPUs (Intel Xeon).", "Together these used 15 vCPU-hours."]}}